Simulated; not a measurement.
{"formula": "Mg3Rh2AuIn3", "space_group": "P-62m", "property": "optical response and colour of a metal", "method": {"name": "r²SCAN", "program": "dft", "known_error": "In our tests on 21 metals, its reflectance near 633 nm missed the measured one by 4 percentage points in the median, but by 19 to 28 in copper, TiN and AuAl₂, and in an earlier test by 38 in VN."}, "notes": ["The spectrum is that of independent particles, without local fields or spin–orbit coupling. The free electrons' damping isn't calculated, but taken as 0.1 eV. The transitions between bands are smeared by 0.1 eV, and their lifetimes, which would smooth peaks and dips, are left out.", "A reflectance is a flat surface's at normal incidence, and the colour is that of its mirror reflection in daylight. They and ε are means over polarisations. The film is free-standing and has that mean ε, and the sunlight is AM1.5G. The sphere is far smaller than the wavelength, and a value for a range is a mean over photon energy. The dip is the lowest clear local minimum from 390 to 750 nm, and its place is only rough.", "The lowest plasmon is taken as the first energy at which ε₁ rises through zero with an ε₂ under 2, or under 5 if that zero is sharp. The strongest peak of energy loss can lie far higher. Over 8 eV ε₁ often grazes zero, so the plasmon can be many eV wide, and another zero could have counted. Its energy hasn't been tested against measurement."], "values": {"unscreened_plasma_energy_of_free_electrons_eV": 4.51, "least_unscreened_plasma_energy_over_polarisations_eV": 4.05, "polarisation_of_plasmon_and_onset": "across c", "lowest_plasmon_eV": 11.99, "interband_onset_eV": null, "reflectance_percent": {"450 nm": 47, "550 nm": 48, "633 nm": 56, "650 nm": 57}, "permittivity_at_633_nm": {"ε1": -1.9, "ε2": 16}, "dip_in_reflectance": {"wavelength_nm": 520, "reflectance_percent": 43}, "interband_ε2": {"0.5 eV": 86, "0.75 eV": 49, "1 eV": 29, "1.25 eV": 20, "1.5 eV": 15, "2 eV": 16, "3 eV": 17, "5 eV": 7.2}, "plasmonic_quality_−ε1/ε2_at_633_nm": 0.11, "colour_CIELAB": {"L*": 76, "a*": 8, "b*": 2, "C*": 8}, "sunlight_absorbed_by_an_opaque_piece_percent": 39, "daylight_through_a_10_nm_film_percent": 31, "width_of_hyperbolic_range_eV": 0.0, "absorption_of_a_small_sphere_in_water_um2_per_um3": {"400 to 700 nm": 17, "700 to 1350 nm": 5.5}, "mean_interband_ε2_from_800_to_2500_nm": 35}, "structure": {"cell": {"a": 7.624, "c": 3.228}, "sites": [["Mg", "3f", 0.2853, 0, 0], ["Rh", "2c", "1/3", "2/3", 0], ["Au", "1b", 0, 0, 0.5], ["In", "3g", 0.6133, 0, 0.5]], "relaxed_in": "r²SCAN", "starting_structure": "a calculated one from the Alexandria database"}, "ground_state": {"method": "r²SCAN", "program": "dft", "energy_above_hull_meV_per_atom": 58, "magnetic_order": "none"}, "notes_on_the_results": {"notes": ["The free electrons' plasma energy is 4.51 eV (4.7 across c and 4.0 along c). The plasmon is given for light polarised across c, where the crystal conducts best. That polarisation's ε₁ first rises through zero at 2.31 eV, but with an ε₂ of 10 that is too damped to count as a plasmon. The lowest zero that is sharp, or has little loss, is the plasmon at 11.99 eV.", "Up to 8 eV, the mean ε₂ of the transitions between bands has a local peak of 17 at 2.9 eV. For light polarised across c, the ε₂ of the transitions between bands is already over 1 at 0.3 eV, the lowest energy that is looked at, so no onset is given. A clear window, in which it stays under 1 just above the plasmon, is looked for only where the plasmon lies under 5 eV.", "At 633 nm, by axis, ε is −5.8 + 12i across c and 6.1 + 26i along c. Depending on the polarisation, it reflects 57% across c and 55% along c, a contrast of 3 points by the unrounded values.", "Between 0.5 and 5 eV, a small sphere of it in water absorbs with its most prominent peak at 2.28 eV, where its cross-section for each volume is 19 μm² per μm³ and ε is −0.62 + 10i for the polarisation that absorbs most. By 5 eV that cross-section has risen further, to 74. The sphere's plasmon needs ε₁ near −3.5 and a small ε₂.", "From 1.13 eV to 2.10 eV, ε₁ is negative for one polarisation and positive for another, and that is the widest of several such stretches. But to count as hyperbolic it has to be larger in size than ε₂ in both, and no such range is 0.05 eV wide. Within that stretch it comes nearest at 1.36 eV, where ε is −23 + 19i across c and 9.1 + 17i along c."]}, "run_times": {"this_property": ["r²SCAN single point with independent-particle optics (9 atoms, 504 k-points, 121 bands, k·p interpolation between the k-points): 99 s on 4 vCPUs (AMD EPYC)."]}}